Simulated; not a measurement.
{"formula": "CaMg(CO3)2", "space_group": "R-3", "property": "the elastic constants, and the bulk, shear and Young's moduli", "method": {"name": "small strains, starting from the crystal as relaxed in rev-vdW-DF2", "program": "VASP 6.6.1", "run_in": "rev-vdW-DF2", "as_run": ["VASP strained the relaxed crystal, in rev-vdW-DF2."], "by_quantity": ["bulk modulus: rev-vdW-DF2, Hill's mean"], "in_general": "The cell is strained slightly along each independent direction, its atoms are relaxed, and the elastic constants are read from the stresses, in the ground state's own method and magnetic order. The moduli are Hill's means for a dense polycrystal at 0 K. They say how a perfect crystal gives at first, and nothing of when it yields or breaks. Our DFT code, VASP or ABINIT gives the forces and stresses, and our own scripts fit the constants to them. Outside our DFT code they also relax the atoms, and they correct VASP's stress for its cutoff."}, "notes": ["VASP strained the relaxed crystal, in rev-vdW-DF2."], "values": {"bulk_modulus_in_GPa": 94, "shear_modulus_in_GPa": 46, "Young's_modulus_in_GPa": 120}, "structure": {"cell": {"a": 4.83, "c": 15.924}, "sites": [["Ca", "3a", 0, 0, 0], ["Mg", "3b", 0, 0, 0.5], ["C", "6c", 0, 0, 0.243], ["O", "18f", 0.0323, 0.2826, 0.244]], "relaxed_in": "rev-vdW-DF2", "starting_structure": "a measured one from the Crystallography Open Database"}, "notes_on_the_results": {"notes": ["Elastic constants in GPa (atoms relaxed under strains of about 1%, x along a and y in the plane of a and b): C₁₁ = 204, C₁₂ = 68.2, C₁₃ = 59.1, C₃₃ = 111, C₄₄ = 41.5, C₁₄ = 20.4, C₁₅ = −12.5.", "A polycrystal, by Hill's mean: bulk modulus 94.4 GPa, shear modulus 46.4 GPa, Young's modulus 120 GPa, Poisson's ratio 0.29."]}, "run_times": {"this_calculation": ["The learned potential PET-OMat, finite-difference Hessian to precondition DFT's relaxation, 4 runs (10 atoms): 9 to 11 s each on 4 vCPUs (Intel Xeon), summing to 39 s.", "VASP, rev-vdW-DF2 relaxation in a fixed cell for the elastic constants, 4 runs (10 atoms, 196 k-points): from 2.0 min (2 steps) to 4.2 min (3 steps) on 16 vCPUs (AMD EPYC), summing to 14 min.", "Together these used 3.8 vCPU-hours."]}}